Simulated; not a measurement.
{"formula": "Ag2BiSbSe4", "space_group": "I-4m2", "property": "electric field gradients and quadrupole couplings", "method": {"name": "r²SCAN", "program": "dft", "known_error": "These runs use's own PAW data, which differ from the ground state's."}, "notes": ["Spin–orbit coupling is left out, which can move the gradients at and beside Bi and Sb. In our tests it moved some heavy elements' by next to nothing, and Bi's in Bi₂Se₃ by over half.", "The remaining notes are on the crystal's structure and ground state.", "r²SCAN puts Cu's and Ag's filled d levels too high, so such a compound's gap is typically 0.6 to 1.1 eV too narrow, and can close."], "caution": "Some of these results are doubtful; see the notes after them.", "structure": {"cell": {"a": 5.76, "c": 11.784}, "sites": [["Ag", "2a", 0, 0, 0], ["Ag", "2c", 0, 0.5, 0.25], ["Bi", "2b", 0, 0, 0.5], ["Sb", "2d", 0, 0.5, 0.75], ["Se", "4e", 0, 0, 0.2494], ["Se", "4f", 0, 0.5, 0.5065]], "relaxed_in": "r²SCAN", "starting_structure": "a calculated one from the Materials Project"}, "values": {"sites": {"Ag1": {"Vzz_1e21_V_per_m2": 2.39, "asymmetry": 0.0}, "Ag2": {"Vzz_1e21_V_per_m2": 4.44, "asymmetry": 0.0}, "Bi": {"Vzz_1e21_V_per_m2": -3.7, "asymmetry": 0.0, "Vzz_axis": "along c (towards a neighbouring Se)", "isotope": "209Bi", "quadrupole_coupling_size_MHz": 37.7, "highest_NQR_line_MHz": 6.28}, "Sb": {"Vzz_1e21_V_per_m2": 3.52, "asymmetry": 0.0, "isotope": "121Sb", "quadrupole_coupling_size_MHz": 46.2, "highest_NQR_line_MHz": 13.9}, "Se1": {"Vzz_1e21_V_per_m2": 19.3, "asymmetry": 0.44}, "Se2": {"Vzz_1e21_V_per_m2": 12.2, "asymmetry": 0.93}}}, "ground_state": {"method": "r²SCAN", "program": "dft", "energy_above_hull_meV_per_atom": 49, "magnetic_order": "none"}, "notes_on_the_results": {"notes": ["The gradients are for atoms at rest. Vzz is the tensor's principal value of largest size. A coupling is the size of eQVzz/h, for the isotope's tabulated quadrupole moment Q (Stone, IAEA, INDC(NDS)-0833, 2021, and for Bi arXiv:2503.19488). A site's number counts its element's sites in the structure's order.", "At Bi, a coarser mesh of k-points changes the gradient by 6%.", "By Löwdin's projections in the DFT code, Bi's p orbital along the axis of Vzz holds 0.79 electrons, and the two across it 0.77 each on average. These counts move charge from anions to cations, so they compare only between sites with like neighbours, and to about 0.03 electron. In our tests an imbalance of under 0.2 electron followed the gradient poorly.", "At Ag1, Ag2, Sb, Se1 and Se2, a coarser mesh of k-points may change the gradient by up to a quarter, or by 0.04 × 10²¹ V/m² where it is small.", "Where the asymmetry is near 1, Vzz's sign and axis say little."]}, "run_times": {"this_property": ["r²SCAN single point with electric field gradients (8 atoms, 2,025 k-points): 58 s on 4 vCPUs (Intel Xeon).", "r²SCAN single point with electric field gradients on a coarser k-mesh as a check (8 atoms, 972 k-points): 72 s on 4 vCPUs (Intel Xeon).", "r²SCAN single point (8 atoms, 200 k-points): 14 s on 4 vCPUs (AMD EPYC).", "Together these used 9.6 vCPU-minutes."]}}